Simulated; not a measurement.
{"formula": "KCr(SO4)2", "space_group": "P-3", "property": "vacancy", "of": {"defect": "S vacancy", "charge": 0}, "method": {"name": "r²SCAN+U (U = 1 eV on Cr) supercell, relaxed in a fixed cell", "program": "dft", "known_error": ""}, "notes": ["It is in a ferromagnetic supercell of 108 atoms that repeats every 11.5 Å.", "No start put an electron or a hole on a chosen atom, so a lower state in which one is trapped may have been missed.", "In the compound the chemical potential of S is at most its element's, and wherever it is lower, the vacancy costs less by as much.", "Only the neutral defect was calculated, though in a crystal with a gap a charged one may cost less.", "The remaining notes are on the crystal's structure and ground state.", "In our tests on oxides, the gap in r²SCAN with a U missed measured ones by 0.5 eV on average, and was about as often too wide as too narrow.", "r²SCAN+U can choose the wrong magnetic order, or give one to a crystal that really has none."], "caution": "The crystal's structure or ground state is in some doubt; see the notes after the results.", "values": {"formation_energy_with_its_atom_put_in_its_element_eV": 8.69, "the_same_with_no_atom_moved_eV": 13.25, "element_as": "orthorhombic S₈ (space group Fddd)", "change_of_net_moment_muB": -2.0}, "structure": {"cell": {"a": 4.769, "c": 8.029}, "sites": [["K", "1a", 0, 0, 0], ["Cr", "1b", 0, 0, 0.5], ["S", "2d", "1/3", "2/3", 0.2898], ["O", "2d", "1/3", "2/3", 0.1093], ["O", "6g", 0.0594, 0.3561, 0.352]], "relaxed_in": "r²SCAN+U (U = 1 eV on Cr)", "starting_structure": "a calculated one from the Open Quantum Materials Database"}, "ground_state": {"method": "r²SCAN+U", "program": "dft", "energy_above_hull_meV_per_atom": 0, "magnetic_order": "ferromagnetic", "kind_of_order_is_decided_in_this_method": false}, "notes_on_the_results": {"notes": ["Relaxing moves the nearest atoms: 4 O by between 0.10 Å inwards and 0.26 Å outwards. That counts only the distance from the site, and the whole move is up to 1.68 Å. The distances that shorten by 0.4 Å or more, to under 3.6 Å, are 2 O–O from 2.41 to 1.30 Å, 1 Cr–O from 4.17 to 2.80 Å, 1 Cr–O from 3.43 to 2.80 Å, 1 Cr–O from 4.15 to 2.96 Å, 1 O–S from 4.12 to 3.42 Å, 1 O–S from 4.98 to 3.43 Å and 8 more, which may include new bonds.", "The crystal's gap in r²SCAN+U is 3.46 eV, and the vacancy leaves 1.0 electrons in it, about 0.4 eV above the valence band, and 1.0 electrons in it, about 0.9 eV above the valence band, and 1.0 electrons in it, about 1.4 eV above the valence band, and 1.0 empty states in it, about 1.8 eV above the valence band, and 2.0 empty states in it, about 3.1 eV above the valence band. Further empty levels lie down to about 0.2 eV under the conduction band, and further filled levels lie up to about 0.3 eV above the valence band.", "A learned potential (PET-OMat) gave DFT its first guess. It also pushed the atoms around this vacancy to look for other minima, and the lowest that it reached in that way led DFT to a higher form. Five further starting structures for DFT had a new bond or two between the vacancy's anions, or one anion moved into the empty site. One of the first kind gave the lowest form. Also relaxed: the same site from a pushed guess, 0.27 eV higher (its largest move is O's 1.74 Å, its shortest new contact is O–O at 1.25 Å and its highest filled level lies about 1.2 eV above the valence band); the same site from a starting structure with bonded anions, 0.31 eV higher (its largest move is O's 1.66 Å, its shortest new contact is O–O at 1.27 Å and its highest filled level lies about 1.3 eV above the valence band); the same site from a starting structure with an anion in the empty site, 1.04 eV higher (its largest move is O's 1.26 Å, its shortest new contact is O–O at 1.28 Å and its highest filled level lies about 1.5 eV above the valence band); the same site from a starting structure with an anion in the empty site, 1.14 eV higher; the same site from a starting structure with bonded anions, 2.40 eV higher; the same site from the undistorted crystal, 2.80 eV higher.", "The remaining notes are on the crystal's structure and ground state.", "The magnetic order is undecided, since the lowest states are too close to rank with confidence."]}, "run_times": {"this_property": ["The learned potential PET-OMat, relaxations of a supercell with a vacancy (107 atoms, 1 defect position): 4.1 min on 16 vCPUs (AMD EPYC).", "r²SCAN+U relaxation in a fixed cell, 8 runs (4 k-points, spin-polarised): from 51 s (108 atoms, 6 steps) to 5.9 min (107 atoms, 19 steps) on 16 vCPUs, summing to 19 min.", "r²SCAN+U single point, 7 runs (spin-polarised): from 6 s (12 atoms, 243 k-points) to 3.0 min (107 atoms, 3×3×3 k-mesh) on 16 vCPUs, summing to 6.8 min.", "r²SCAN+U single point (12 atoms, 36 k-points, spin-polarised): 7 s on 4 vCPUs (AMD EPYC).", "Together these used 8.1 vCPU-hours.", "Its runs, timed or not, include those on the perfect crystal, but not any shared ones behind its element's energy."]}}